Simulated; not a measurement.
{"formula": "SrCrRhP2", "space_group": "I-4m2", "property": "altermagnetism and spin splitting", "method": {"name": "r²SCAN", "program": "dft", "known_error": "Its classing of a given order agreed with a second analysis for all 137 antiferromagnets in our tests, so it is as sure as the calculated order and structure."}, "notes": ["The remaining notes are on the crystal's structure and ground state.", "r²SCAN can give a metal moments that are too large, or that the real one lacks, and can choose the wrong order."], "values": {"is_altermagnet": false, "largest_spin_moment_within_a_sphere_μB": 2.37}, "structure": {"cell": {"a": 3.954, "c": 11.845}, "sites": [["Sr", "2a", 0, 0, 0], ["Cr", "2c", 0, 0.5, 0.25], ["Rh", "2d", 0, 0.5, 0.75], ["P", "4e", 0, 0, 0.3567]], "relaxed_in": "r²SCAN", "starting_structure": "a calculated one from the Alexandria database"}, "ground_state": {"method": "r²SCAN", "program": "dft", "energy_above_hull_meV_per_atom": 0, "magnetic_order": "antiferromagnetic"}, "notes_on_the_results": {"notes": ["In the calculated order, spins are parallel out to 5.59 Å, and opposed in all of the Cr–Cr pairs at 6.55 Å and in none at 7.91 Å. The real crystal's pattern can be another.", "It isn't an altermagnet, since a translation takes one spin's atoms to the other's, which makes the two spins' bands the same at every k-point. None of the orders that were searched is one."]}}